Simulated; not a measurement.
{"formula": "SrMgP3O2N5", "space_group": "P2_1/c", "property": "relaxed structure and formation energy", "method": {"name": "r²SCAN", "program": "dft", "known_error": "On compounds other than oxides and halides in our tests, it missed measured formation enthalpies by 0.06 eV per atom and volumes by 1.6% on average. Its competing phases and elements may have used any of our builds. Put on one zero, their energies agreed within 0.13 meV per atom in nine of ten, but about one magnetic run in fifty ended in another state."}, "notes": ["A learned potential took the relaxation's first steps, and DFT finished it. No distortion of lower symmetry was looked for, except any that an order of spins or orbitals brings, so the crystal may be unstable against one.", "The hull is built from a list of measured and predicted phases of these elements, in the same method. Most of those were relaxed by a learned potential and then loosely by DFT, which in a few left the potential's cell as it was.", "A label such as P1 counts that element's sites, in the structure's order.", "Our list of phases has no other structure of this formula, so none was compared.", "The gap in r²SCAN is typically 20 to 30% too narrow, by our tests."], "structure": {"cell": {"a": 6.942, "b": 6.622, "c": 13.954, "beta": 118.42}, "sites": [["Sr", "4e", 0.0188, 0.2457, 0.3935], ["Mg", "4e", 0.4797, 0.0065, 0.115], ["P", "4e", 0.2242, 0.2406, 0.7102], ["P", "4e", 0.2408, 0.7245, 0.9116], ["P", "4e", 0.4366, 0.5172, 0.1195], ["O", "4e", 0.2125, 0.0917, 0.1298], ["O", "4e", 0.2788, 0.55, 0.4502], ["N", "4e", 0.0142, 0.6997, 0.7992], ["N", "4e", 0.2295, 0.5822, 0.0029], ["N", "4e", 0.3243, 0.0239, 0.6971], ["N", "4e", 0.3911, 0.2046, 0.3381], ["N", "4e", 0.4478, 0.6889, 0.8898]], "relaxed_in": "r²SCAN", "before_relaxation": {"source": "a calculated one from the Materials Project", "space_group": "P2_1/c", "cell": {"a": 7.022, "b": 6.663, "c": 14.142, "beta": 118.71}, "sites": [["Sr", "4e", 0.0166, 0.2452, 0.391], ["Mg", "4e", 0.4801, 0.0061, 0.1152], ["P", "4e", 0.2253, 0.2422, 0.7094], ["P", "4e", 0.2403, 0.724, 0.9114], ["P", "4e", 0.4373, 0.5161, 0.1194], ["O", "4e", 0.2138, 0.0881, 0.1303], ["O", "4e", 0.2793, 0.5506, 0.4506], ["N", "4e", 0.0121, 0.7019, 0.7997], ["N", "4e", 0.232, 0.579, 0.0019], ["N", "4e", 0.3219, 0.0255, 0.6946], ["N", "4e", 0.3935, 0.2057, 0.3371], ["N", "4e", 0.4432, 0.6894, 0.8872]]}}, "values": {"formation_energy_eV_per_atom": -1.56, "energy_above_hull_meV_per_atom": 0, "cohesive_energy_eV_per_atom": 5.17, "band_gap_eV": 4.77, "gap_is_direct": true, "least_direct_gap_eV": 4.77, "density_g_per_cm3": 3.61, "volume_Å3_per_atom": 11.75, "magnetic_order": "none", "dimensions_of_bonding": 3, "is_polar": false, "nearest_neighbours_Å": {"P–O": 1.55, "P–N": 1.62, "Mg–O": 2.04, "Sr–O": 2.57}, "neighbours": {"Sr": "3 O (1 at 2.57, 1 at 2.73 and 1 at 3.10 Å) and 6 N at 2.61 to 3.22 Å [1 more N at 3.51 Å]", "Mg": "3 O (1 at 2.04, 1 at 2.08 and 1 at 2.27 Å) and 3 N (1 at 2.09, 1 at 2.16 and 1 at 2.32 Å)", "P1 and P2": "1 O at 1.55 to 1.57 Å and 3 N at 1.62 to 1.64 Å", "P3": "4 N (1 at 1.62 and 3 at 1.63 Å)", "O1": "1 P at 1.55 Å, 1 Mg at 2.04 Å and 2 Sr at 2.73 and 3.10 Å", "O2": "1 P at 1.57 Å, 2 Mg at 2.08 and 2.27 Å and 1 Sr at 2.57 Å", "N1": "2 P at 1.62 Å (123° apart) and 2 Sr at 2.61 and 3.22 Å", "N2": "2 P at 1.62 and 1.63 Å (126° apart) and 2 Sr at 2.66 and 2.93 Å", "N3 and N4": "2 P at 1.63 to 1.64 Å (125 to 126° apart), 1 Mg at 2.16 to 2.32 Å and 1 Sr at 2.76 to 3.04 Å", "N5": "2 P at 1.62 Å (131° apart) and 1 Mg at 2.09 Å"}, "shortest_distances_of_other_pairs_Å": {"Mg–Mg": 3.35, "Sr–P": 3.43, "Sr–Mg": 3.62}, "lowest_mixture_of_other_formulas": [{"formula": "Mg4P6ON12", "space_group": "I-43m", "share_of_atoms": 0.479, "formation_energy_eV_per_atom": -1.081, "structure_is_by_analogy": true}, {"formula": "Sr3P6O6N8", "space_group": "P-3", "share_of_atoms": 0.24, "formation_energy_eV_per_atom": -1.784, "structure_is_from": "the Materials Project"}, {"formula": "SrP2N4", "space_group": "P6_3", "share_of_atoms": 0.146, "formation_energy_eV_per_atom": -1.058, "structure_is_from": "the Materials Project"}, {"formula": "Sr3(PO4)2", "space_group": "R-3m", "share_of_atoms": 0.135, "formation_energy_eV_per_atom": -3.162, "structure_is_from": "the Materials Project"}], "energy_above_that_mixture_meV_per_atom": -32}, "notes_on_the_results": {"notes": ["Through its 3 O and 6 N, Sr shares edges with 2 Sr, 2 Mg and 4 P, and corners with 2 Sr, 2 Mg and 7 P. Through its 3 O and 3 N, Mg shares edges with 2 Sr, 1 Mg and 2 P, and corners with 2 Sr and 5 P. Through its 1 O and 3 N, P1 shares edges with 2 Sr and 1 Mg, and corners with 2 Sr, 1 Mg and 3 P (P–N–P 123 to 126°). Through its 1 O and 3 N, P2 shares edges with 1 Sr and 1 Mg, and corners with 3 Sr, 1 Mg and 3 P (P–N–P 123 to 131°). Through its 4 N, P3 shares an edge with 1 Sr, and corners with 2 Sr, 3 Mg and 4 P (P–N–P 125 to 131°).", "The formation energy is relative to fcc Sr (ferromagnetic in r²SCAN, unlike the real metal; the moments lower that metal by about 8 meV per Sr atom), hcp Mg, black P (measured enthalpies usually start from red P or else from white P, which lies higher), O₂ molecules and N₂ molecules.", "The relaxed crystal is itself among the listed phases, one from the Materials Project, and the Materials Project or the COD lists a sample in its space group.", "No moments survive from a start with parallel spins.", "The band gap is direct, at Γ."]}, "run_times": {"relaxation_and_ground_state": ["The learned potential PET-MAD, first guess at the structure, which DFT may not use (48 atoms): 18 s on 4 vCPUs (AMD EPYC).", "r²SCAN single point, 2 runs (48 atoms): 13 s (18 k-points, spin-polarised) and 20 s (64 k-points) on 16 vCPUs (AMD EPYC).", "r²SCAN relaxation (48 atoms, 18 k-points, 6 steps): 14 s on 16 vCPUs (AMD EPYC).", "r²SCAN single point with band energies, 2 runs (48 atoms, 18 k-points): 9 s (bands at 5 k-points) and 23 s (bands at 57 k-points) on 16 vCPUs (AMD EPYC).", "Together these used 22 vCPU-minutes."]}}